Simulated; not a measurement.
{"formula": "La3GaSi3", "space_group": "Imm2", "property": "phonon-limited electrical resistivity", "method": {"name": "An attempt at harmonic phonons and their coupling to each spin's electrons by linear response in PBEsol, without spin–orbit coupling, and then at the Boltzmann equation with the spins held as they came out, whose result our own script scales to the converged plasma energies", "program": "dft"}, "notes": ["Magnons and disorder of the spins are left out. They add to the resistivity and mix the two spins' currents, the more so the nearer the ordering temperature is, which isn't calculated here.", "These numbers are for spins that are held in order, which can itself make directions differ. If the real crystal orders only below 300 K, or not at all, then at 300 K its current isn't polarised, and any disordered moments may scatter more than the phonons do.", "It's in PBEsol since we don't run r²SCAN's linear response on magnets.", "The remaining notes are on the crystal's structure and ground state.", "r²SCAN can give a metal moments that are too large, or that the real one lacks, and can choose the wrong order."], "caution": "Some of these results are doubtful; see the notes after them.", "structure": {"cell": {"a": 4.059, "b": 4.54, "c": 18.639}, "sites": [["La", "2a", 0, 0, 0], ["La", "2a", 0, 0, 0.3698], ["La", "2b", 0, 0.5, 0.6822], ["Ga", "2b", 0, 0.5, 0.2491], ["Si", "2a", 0, 0, 0.5466], ["Si", "2a", 0, 0, 0.8231], ["Si", "2b", 0, 0.5, 0.1185]], "relaxed_in": "r²SCAN", "starting_structure": "a calculated one from the Alexandria database"}, "values": {"resistivity_300K_microohm_cm": null}, "ground_state": {"method": "r²SCAN", "program": "dft", "energy_above_hull_meV_per_atom": 7, "magnetic_order": "ferromagnetic", "kind_of_order_is_decided_in_this_method": false}, "notes_on_the_results": {"notes": ["No value is given. PBEsol loses or turns 63% of its moments, so the response would be of another state than the ground state's. Either state may be the real one.", "Its moments change by 100% with the smearing and k-points of the linear response, so they are too fragile for it. The run's numbers follow all the same. They may be far off.", "The DFT code relaxed the crystal again in PBEsol, starting from the ground state's magnetic order, where its volume is 4.0% smaller. The moments within its atoms' spheres are 63% below the ground state's, and its net moment is 0.37 μB per formula unit, against the ground state's 0.98. Linear response gave its harmonic phonons and their coupling to each spin's electrons, on a mesh that stands for a supercell 12 Å wide.", "With the spins held as they came out, the Boltzmann equation gives a perfect crystal 77.6 μΩ cm from phonons at 300 K, as the inverse of its mean conductivity. It is 52.4 along a, 86.9 along b and 124 along c. The mean free path, weighted by the current, is 2.64 nm. That is so short that a real crystal's resistivity would begin to saturate.", "Carriers, in PBEsol: those of each spin have a plasma energy of 2.12 eV and 0.46 states per eV per atom, with λ = 0.55 and λ_tr = 0.59. λ_tr counts each collision by how much it turns the current.", "The two spins conduct alike along every direction, so the current isn't polarised.", "By Drude's formula, the resistivity is scaled from the plasma energies on the Fermi surface's mesh to the converged ones. On half as many points along each axis of that mesh, it differs by up to 3%. For a spin that carries much of the current, the density of states on the mesh for the Fermi surface is 7% below the converged one, so λ is probably about as much too low. The phonons' own mesh wasn't refined. The phonons were calculated directly at none of the wavevectors that would double the primitive cell, so an instability there could be missed.", "The remaining notes are on the crystal's structure and ground state.", "The magnetic order is undecided, since the lowest states are too close to rank with confidence."], "on_the_method": {"known_error": "It leaves out magnons and disorder of the spins, and in our tests it gave 0.24 to 0.79 times the measured resistivities of seven magnets that are ordered at 300 K, and Fe's current a polarisation of 21%, against 77% measured in a film (arXiv:2412.20531). Those runs had passed the checks that this one failed."}}, "run_times": {"this_property": ["PBEsol single point, 3 runs (7 atoms): from 8 s (64 k-points, spin-polarised) to 29 s (560 k-points, spin-polarised) on 4 vCPUs (AMD EPYC), summing to 48 s.", "PBEsol relaxation (7 atoms, 243 k-points, 6 steps): 16 s on 4 vCPUs (AMD EPYC).", "PBEsol DFPT electron–phonon coupling with its ground state and Boltzmann resistivity (7 atoms, 243 k-points, 9-point q-mesh, 4,608-point fine k- and q-mesh, spin-polarised): 32 min on 60 vCPUs (AMD EPYC).", "Together these used 32 vCPU-hours."]}}